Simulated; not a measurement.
{"formula": "K2Mg2AsP", "space_group": "P4mm", "property": "point defect", "of": {"defect": "Ba on K's site", "site": ["K", "1b", 0.5, 0.5, 0.2791]}, "method": {"name": "r²SCAN+rVV10 supercell at one k-point, searched from several starting structures in PBEsol, corrected for its size, and set against HSE06's band edges", "program": "VASP 6.6.1, with our DFT code for the band edges and the permittivity, and pydefect 0.10.1 for the correction"}, "notes": ["Charges from +1 to −1 were calculated, in a supercell of 48 atoms whose images lie 11.8 Å apart. There, at one mean-value k-point, away from Γ, VASP relaxed eleven defect structures with PBEsol, and then, with r²SCAN+rVV10, the best at each charge that the defect held. A relaxation stops, often at its first step in the second functional, once it is predicted to gain under 4 meV more in the first or 8 meV in the second, and that gain is counted. One that runs out of steps may have up to 50 meV left. The size correction (after Kumagai and Oba) uses a static permittivity of 8.2 to 11.2 by axis. Of two sites it is on the one that is lowest at a charge of +1, by 0.07 eV in PBEsol. Its other charges were started only there, and on another site its levels may differ.", "Only the nearest neighbours are listed, so longer bonds may be left out.", "The remaining notes are on the crystal's structure and ground state.", "The gap in r²SCAN+rVV10 is typically 20 to 30% too narrow, by our tests."], "caution": "Some of these results are doubtful; see the notes after them.", "structure": {"cell": {"a": 4.481, "c": 7.607}, "sites": [["K", "1a", 0, 0, 0], ["K", "1b", 0.5, 0.5, 0.2791], ["Mg", "2c", 0.5, 0, 0.645], ["As", "1a", 0, 0, 0.4495], ["P", "1b", 0.5, 0.5, 0.8278]], "relaxed_in": "r²SCAN+rVV10", "starting_structure": "a calculated one from the Open Quantum Materials Database"}, "values": {"host_band_gap_eV": 2.27, "stable_charges": [1, 0], "transition_levels": [{"charges": "+1/0", "above_valence_band_eV": 2.24, "below_conduction_band_eV": 0.03, "kind": "shallow donor"}], "formation_energy_with_fermi_level_at_valence_band_top_eV": {"+1": -1.16, "0": 1.09}, "formation_energy_with_fermi_level_in_mid_gap_eV": -0.02, "growth_for_these_energies": {"favours_the_defect": "most", "chemical_potentials_from_elements_at_0_K_eV": {"Ba": -0.77, "K": 0.0}, "in_equilibrium_with": ["elemental K", "solid KMgP from the Materials Project", "solid BaMg₂P₂ from the Materials Project"]}}, "ground_state": {"method": "r²SCAN+rVV10", "program": "our DFT code", "energy_above_hull_meV_per_atom": 2, "magnetic_order": "none"}, "notes_on_the_results": {"notes": ["Aligned by the mean electrostatic potential, HSE06's valence-band top lies 0.25 eV below r²SCAN+rVV10's, and its conduction-band bottom level with r²SCAN+rVV10's, whose gap is 2.03 eV with the supercell's settings. Unless it is said below, a deep level stays put while those edges move, so its depth changes by that edge's shift.", "The level (+1/0) is shallow: no deeper state of its electron was found by a search that began in PBEsol, and a hydrogen-like model with a calculated band mass of 0.21 free-electron masses binds it by roughly 0.028 eV.", "At a charge of +1, it has 4 As at 3.36 Å, 2 P at 3.40 to 4.10 Å, 4 Mg at 3.59 Å and 4 K at 3.92 Å, where K had 4 As at 3.42 Å, 2 P at 3.43 to 4.17 Å, 4 Mg at 3.57 Å and 4 K at 3.81 Å.", "These energies put the crystal 2 meV per atom above its competing phases of other formulas, which is within the functional's error, so it is taken as level with them, which narrows the chemical potentials' range or fixes them.", "At a charge of −1 the extra electrons spread widely from each of the search's usual starting structures that settled in PBEsol, whose conduction band lies too low. So four distorted starting structures were relaxed again at a k-point where that band lies 0.33 eV higher. None gave a settled structure with those electrons localised in the gap. A DX centre isn't ruled out.", "With the Fermi level less than 1.16 eV above the valence-band top its energy is below zero, so it would form until it had pushed the Fermi level back."], "on_the_method": {"known_error": "Twenty donors' levels were 0.15 eV from measured ones on average, but the seven deeper than 0.1 eV were 0.4 off and the worst 1.4; formation energies were 0.5 eV off for Schottky and Frenkel pairs, nearly all in halides, and a like calculation of neutral oxygen vacancies was 0.8 eV off."}}, "run_times": {"this_property": ["Our DFT code, r²SCAN single point, 2 runs (6 atoms): 7 s (75 k-points) and 12 s (294 k-points) on 4 vCPUs (Intel Xeon).", "Our DFT code, r²SCAN single point with band energies, 3 runs (6 atoms): from 5 s (128 k-points, bands at 4 k-points) to 18 s (75 k-points, bands at 64 k-points) on 4 vCPUs, summing to 29 s.", "Our DFT code, HSE06 single point with band energies (6 atoms, 75 k-points, bands at 2 k-points): 14 s on 16 vCPUs (AMD EPYC).", "Our DFT code, r²SCAN DFPT Γ-point phonons, permittivity and Born charges with their ground state (6 atoms, 100 k-points, further k-points of its own for the field's response): 39 s on 4 vCPUs (AMD EPYC).", "pydefect, finite-size charge corrections, 10 runs: 2 to 3 s each on 4 vCPUs (AMD EPYC), summing to 21 s.", "Its runs, timed or not, include those on the perfect crystal, and any on an element, but not those behind its hull of competing phases."]}}